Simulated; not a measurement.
{"material": "amorphous Ta₆₅Sc₃₅ oxide", "nominal_atomic_percent": {"O": 68.25, "Sc": 11.11, "Ta": 20.63}, "how_its_cells_were_made": "The learned potential PET-MAD-S 1.6 cooled 6 melts of about 101 atoms (starting temperature 4000 to 4400 K) at 88 to 97 K/ps, with its pressure corrected to DFT's, to 45% of their starting temperature, and then to 300 K in a few ps. VASP, in r²SCAN+rVV10 without spin, then relaxed each glass's atoms and volume at 0 K. Springs kept the hot anions from pairing. So fast a quench leaves more disorder than a real glass has, and the composition may really crystallise or unmix.", "cell": "Number 4 of 6. One cell's values scatter about the glass's.", "atoms_in_the_cell": {"O": 68, "Sc": 12, "Ta": 20}, "structure": {"method": "A learned potential's quench, last relaxed in r²SCAN+rVV10 by our DFT code.", "cubic_cell_side_angstrom": 10.869, "positions_angstrom": {"O": [[5.74, 2.35, 9.12], [10.55, 8.73, 9.96], [0.96, 0.07, 0.27], [5.38, 0.54, 5.73], [5.85, 7.37, 2.96], [3.47, 7.19, 3.68], [6.6, 1.73, 0.37], [5.47, 10.23, 2.93], [7.46, 9.46, 6.14], [5.09, 8.72, 7.84], [3.04, 0.52, 2.0], [5.3, 3.47, 1.81], [4.75, 4.6, 9.93], [6.68, 4.91, 3.86], [0.78, 10.68, 3.7], [2.18, 4.8, 1.8], [7.7, 10.37, 0.41], [10.35, 5.17, 1.81], [1.74, 8.11, 5.43], [4.26, 4.9, 4.06], [1.33, 6.96, 0.19], [4.35, 3.84, 7.48], [8.56, 3.11, 1.37], [10.01, 8.92, 7.18], [9.44, 6.22, 4.47], [6.69, 1.75, 3.42], [3.54, 2.38, 0.19], [1.86, 1.2, 5.66], [7.88, 10.13, 3.5], [6.96, 6.62, 5.67], [8.67, 7.09, 8.88], [4.71, 8.33, 0.94], [2.07, 4.52, 9.66], [7.75, 4.13, 9.75], [1.8, 1.71, 9.22], [1.5, 4.96, 4.96], [10.28, 8.68, 4.29], [10.03, 5.99, 7.15], [3.74, 1.44, 7.63], [6.71, 5.22, 0.83], [9.19, 3.57, 4.19], [8.82, 1.08, 9.44], [6.43, 7.93, 10.08], [3.06, 9.93, 4.08], [8.45, 7.22, 1.15], [1.32, 7.1, 7.66], [9.39, 0.57, 5.55], [3.9, 2.22, 4.04], [9.62, 1.03, 2.64], [5.27, 10.51, 9.79], [0.49, 2.94, 0.44], [6.46, 6.01, 8.1], [10.86, 8.79, 1.89], [7.78, 9.69, 8.77], [4.29, 6.42, 6.34], [10.13, 3.4, 8.36], [8.1, 4.24, 6.79], [5.16, 8.59, 4.91], [6.02, 3.13, 5.63], [7.05, 1.02, 7.62], [2.44, 8.81, 1.98], [0.01, 0.6, 7.86], [3.72, 7.01, 8.95], [10.21, 5.37, 10.04], [0.99, 6.85, 3.34], [2.81, 9.18, 10.21], [1.38, 2.2, 2.73], [2.39, 9.82, 7.56]], "Sc": [[8.71, 4.98, 0.62], [10.19, 3.05, 2.47], [0.38, 6.54, 5.57], [10.61, 1.88, 9.5], [3.41, 2.97, 9.16], [9.92, 7.1, 2.63], [3.06, 8.02, 7.04], [8.44, 8.71, 10.45], [6.41, 7.09, 1.07], [8.95, 10.79, 7.43], [7.74, 0.97, 1.88], [7.03, 8.05, 7.67]], "Ta": [[4.65, 8.75, 9.75], [1.38, 8.82, 3.69], [1.22, 8.95, 0.36], [8.97, 4.8, 8.39], [5.52, 3.14, 3.66], [6.32, 10.1, 4.81], [4.33, 8.81, 2.76], [5.49, 2.03, 7.05], [6.95, 0.63, 9.65], [8.23, 4.88, 5.02], [1.03, 5.1, 0.16], [1.99, 1.61, 0.84], [1.89, 0.67, 7.48], [6.04, 3.59, 0.01], [2.48, 1.0, 3.82], [9.67, 10.55, 4.02], [10.5, 7.63, 8.32], [5.4, 6.48, 4.66], [2.48, 5.5, 3.5], [4.72, 5.59, 8.15]]}}, "density": {"method": "The volume that VASP's r²SCAN+rVV10 gave after the learned potential's quench.", "known_error": "It was 4% from the measured density (root mean square) in 45 oxide glasses and dense films.", "g_per_cm3": 6.78}, "thermal_conductivity": {"method": "Calculated by the harmonic theory of Allen and Feldman, in r²SCAN+rVV10 without spin, by our plane-wave PAW DFT code. That relaxed the cell's atoms again at its volume, to 0.003 eV/Å, and found its force constants by perturbation theory, at 500 eV and Γ. They were interpolated to 4×4×4 wavevectors, with the long-ranged forces of the Born charges. A mode's diffusivity sums its couplings to the others by the heat flux, and we gave that sum's delta function a Gaussian's standard deviation of 1.1 meV, which is four spacings of the lower half of the modes. The modes have Bose–Einstein statistics, and the structure is frozen at every temperature. Anharmonicity, the long free paths of sound waves, any electrons' heat and a film's interfaces are left out.", "known_error": "It usually reads low, and it failed its check on films. For about 55 bulk oxide glasses at room temperature, it gave a median 0.8 of the measured value, and 0.65 to 1.1 for eight in ten. About a quarter of those were measured as diffusivities, which we multiplied by our own heat capacities. For 19 oxide and nitride films the median was 0.8 too, but that range was 0.5 to 1.6, and it predicted the changes between one laboratory's films no better than assuming none. In–Zn and In–Ga–Zn oxides read 0.45 to 0.75, and no oxide of Hf or Zr could be checked. Other temperatures are nearly unchecked, and the cold values can be much lower still, as Si₃N₄'s was at 100 K.", "cautions": ["Some of these results are doubtful; see the notes after them."], "at_300_k_w_per_m_k": 0.827, "along_x_y_and_z_at_300_k_w_per_m_k": [0.82, 0.764, 0.896], "by_temperature_w_per_m_k": {"100 K": 0.405, "150 K": 0.564, "200 K": 0.681, "250 K": 0.766, "300 K": 0.827, "400 K": 0.905, "500 K": 0.95, "600 K": 0.977}, "notes_on_the_results": {"cautions": ["In this cell, some interpolated modes away from Γ are imaginary, and are left out.", "In this cell, halving or doubling the Gaussian changes the value at 100 K by 12%."]}}, "dielectric_response": {"method": "Perturbation theory in r²SCAN+rVV10 by our DFT code, on a shifted 2×2×2 mesh, with the ions' part from the harmonic modes at Γ. One soft mode can dominate that part in a cell.", "known_error": "These weren't themselves checked against measurements. In 356 oxide cells both constants were a median 2% above those of a method in VASP, whose static constant erred by about 25% against measured oxides. That one was 1.6 to 1.8 times too high for five of nine films with much La or Zr, and only 0.4 to 0.6 of the four highest measured constants, those of Nb₂O₅, SrTa₂O₆, LaLuO₃ and a bismuth borate.", "electronic_dielectric_constant": 4.39, "static_dielectric_constant": 21.9, "mean_born_charges_e": {"O": -2.46, "Sc": 3.94, "Ta": 5.99}}, "run_times": ["r²SCAN+rVV10 relaxation, perturbation theory with a field and Allen–Feldman sums in our DFT code (100 atoms): 523 s on 16 vCPUs (AMD EPYC)."]}